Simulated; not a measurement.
{"material": "amorphous SiO₂/largely crystalline HfO₂ with an oxide layer of 50% Sc and 50% Y", "family": "dipole layers between amorphous silica and largely crystalline hafnia", "design": {"dopant": "Y", "codopant": "Sc", "share": 50}, "added_cations_1e14_per_cm2": {"Sc": 3.63, "Y": 3.63}, "method": "Learned potentials made this structure. NEP89 quenched the two films, and PET-MAD relaxed them, and then, with every mass set to 25 u, melted the middle of the stack at 5000 K, held it at 3200 K for 4.5 ps, cooled it to 1400 K in 9 ps and then to 100 K, and relaxed it. r²SCAN at 500 eV (PAW, Γ point, dipole correction) then relaxed it for up to 12 steps, towards 0.12 eV/Å. Atoms tagged 0 stayed where the potentials put them, and those tagged 2 moved as one body. The undoped stacks' and crystalline oxides' values were calculated beforehand in the DFT code, with the same PAW files. A threshold shift is the vacuum step of a blank, which is the same stack with a layer of HfO₂, less this stack's.", "check_against_measurements": "This method missed its check: for six elements, differences between mean shifts were 0.32 V off, where 0.25 was allowed and predicting no change gives 0.44. That supports a large change's direction, and not its size. The other quantities are unchecked. Measured with Sc alone, in other stacks: −0.05 V for a whole film of its oxide, with fixed charge taken out (Adachi et al., ECS Transactions 11(4), 157, 2007). Measured with Y alone, in other stacks: −0.14 V for 0.1 nm of its oxide, and −0.22 V for 0.7 nm (Zheng et al., IEEE Transactions on Electron Devices, 2022).", "limits": "There is no silicon channel, gate metal or fixed charge, and the layer was put at the interface by hand. The potentials have no explicit long-range electrostatics. PET-MAD's energies favour large dipoles more than r²SCAN's do, so it probably exaggerates differences between layers. The slab's free faces can set its gap. The melt's height is fixed by an assumed volume for each oxide, which the added thickness mostly repeats.", "note": "This is one small glass. Its step scatters from glass to glass by 0.6 to 1.2 V, depending on the layer, so only the mean of many is a prediction. A state's shares are as the DFT code divides it among the atoms, and another division would give other shares.", "zero_of_the_shifts": "The blank only adds HfO₂ to HfO₂, which should shift nothing, yet its vacuum step lies 0.26 ± 0.05 V from that of the stack with no layer, for an unknown cause. So the zero of these shifts is unsure by about that much, and those from the blank were mostly more negative than the measured ones.", "threshold_shift_of_all_cells_V": {"mean": -0.287, "standard_error": 0.081, "cells": 128, "mean_from_the_stack_with_no_layer": -0.023}, "r2SCAN": {"vacuum_step_hafnia_less_silica_eV": -2.53, "slab_gap_eV": 3.458, "highest_filled_state_shares": {"O": 0.95, "Si": 0.03, "Hf": 0.0, "Y": 0.02, "Sc": 0.0}, "lowest_empty_state_shares": {"O": 0.4, "Si": 0.0, "Hf": 0.6, "Y": 0.0, "Sc": 0.0}, "threshold_shift_V": 0.527, "largest_force_left_eV_per_angstrom": 0.122, "dopants": {"Sc": {"effective_coordination_number": 4.21, "oxygen_bond_angstrom": 2.056, "share_of_its_oxygens_on_Si": 0.67, "share_of_its_oxygens_on_Hf": 0.5}, "Y": {"effective_coordination_number": 5.47, "oxygen_bond_angstrom": 2.281, "share_of_its_oxygens_on_Si": 0.57, "share_of_its_oxygens_on_Hf": 0.57}}, "Si_O_Si_bridges": 37, "oxygens_on_one_Si": 23, "O_O_bonds": 0}, "structure_from_the_learned_potentials": {"cell_angstrom": [10.5, 10.5, 30.0], "elements": "O O Si O Si Si Si O O O O Si O O O O O O O Si O Si O Si O Si Si O O Si O Si O O O O O Si O O Si O Si Si O O Si O O O O Si Si O O O Si O Si O O O O O O O O Si O Si Si O Hf O O Hf O Hf O O Hf O Hf O O O O O Hf Hf O O Hf O O O O Hf O O Hf O O O O O O O Hf Hf O O O O Hf O Hf O Hf Hf O O Hf Hf Hf O O Hf O O Hf O Hf O O O O Hf O Hf O O O O Y O O O O O O Sc Sc O Y O Y O O Sc O Sc O Y", "tags": "01110001101101101001010101101101101111000100010111111011000110001001110122111111122221211221121121211211112212212122222112221121222221112211212111111111111111111111", "positions_angstrom": [[1.367, 3.552, 9.418], [0.604, 4.615, 11.475], [7.903, 6.304, 10.826], [4.283, 3.911, 11.332], [2.68, 0.043, 7.623], [1.785, 3.06, 7.922], [7.221, 2.867, 6.307], [1.394, 1.443, 14.842], [9.057, 9.736, 11.38], [1.906, 1.447, 7.855], [7.926, 8.418, 13.325], [2.957, 8.575, 17.562], [5.672, 4.278, 9.01], [0.884, 8.52, 14.811], [7.127, 6.909, 15.353], [3.459, 10.0, 8.969], [2.609, 3.92, 13.624], [0.466, 3.497, 6.997], [2.461, 7.602, 8.949], [9.857, 4.164, 17.07], [6.526, 1.433, 5.906], [1.167, 7.674, 13.449], [8.234, 2.994, 7.659], [6.668, 8.01, 14.242], [9.153, 5.465, 6.929], [5.642, 2.368, 17.018], [7.602, 9.069, 11.848], [6.089, 9.77, 7.14], [6.72, 10.412, 12.023], [3.936, 8.304, 12.778], [8.081, 5.749, 9.248], [10.227, 8.637, 11.004], [2.046, 2.407, 11.635], [5.876, 3.805, 6.52], [4.337, 1.976, 13.058], [9.536, 7.198, 10.863], [8.616, 5.339, 12.094], [0.781, 3.096, 10.852], [10.291, 7.312, 8.242], [7.688, 7.738, 7.718], [4.943, 3.433, 7.831], [0.796, 8.648, 12.218], [8.811, 6.591, 8.05], [9.366, 3.856, 6.777], [3.839, 0.305, 6.476], [3.856, 8.434, 11.149], [5.399, 0.698, 6.872], [6.449, 5.472, 11.163], [5.843, 1.851, 18.547], [5.372, 7.7, 13.3], [7.152, 7.774, 11.008], [10.153, 5.137, 12.632], [5.761, 4.119, 10.669], [5.242, 8.067, 8.93], [9.89, 2.259, 10.826], [10.108, 6.61, 18.752], [3.756, 8.474, 9.501], [8.5, 3.417, 5.388], [6.584, 8.789, 8.307], [2.74, 7.316, 13.292], [9.879, 3.908, 13.682], [1.533, 9.385, 7.327], [3.312, 3.668, 7.62], [7.314, 9.8, 9.356], [9.694, 2.85, 16.138], [0.505, 9.265, 9.72], [5.182, 1.82, 8.062], [8.329, 1.932, 15.845], [6.819, 2.905, 11.184], [3.35, 3.068, 12.431], [1.046, 8.33, 8.506], [0.258, 6.346, 13.513], [8.387, 9.66, 23.078], [4.889, 0.595, 24.605], [6.718, 4.282, 19.046], [1.429, 0.261, 19.409], [1.891, 9.603, 16.874], [4.986, 5.28, 18.725], [8.584, 9.399, 20.692], [4.866, 1.606, 20.829], [10.029, 2.636, 20.435], [10.135, 5.528, 22.797], [1.383, 4.409, 23.082], [3.137, 0.272, 22.794], [3.136, 5.519, 22.787], [4.44, 8.716, 17.051], [10.137, 0.277, 22.786], [5.019, 3.876, 16.978], [1.353, 5.39, 18.968], [6.637, 6.995, 24.179], [1.385, 0.594, 24.606], [6.967, 6.813, 18.71], [6.637, 4.978, 16.025], [1.382, 3.036, 24.556], [4.582, 6.843, 19.954], [8.554, 5.138, 16.98], [4.882, 3.037, 24.56], [6.534, 2.766, 20.44], [3.135, 2.993, 22.6], [8.454, 4.071, 20.92], [8.602, 10.385, 18.663], [8.384, 5.848, 24.612], [4.802, 9.358, 20.967], [1.511, 6.8, 20.459], [1.368, 9.374, 20.98], [1.245, 4.138, 20.688], [10.136, 8.251, 22.599], [6.636, 8.249, 22.596], [8.384, 5.495, 19.319], [10.137, 6.998, 24.184], [4.886, 5.846, 24.601], [8.547, 6.785, 20.814], [10.137, 3.001, 22.598], [6.526, 9.635, 18.731], [3.137, 6.992, 24.175], [3.136, 8.245, 22.591], [10.138, 1.744, 24.18], [6.638, 0.276, 22.788], [6.637, 1.742, 24.184], [3.149, 2.862, 20.46], [8.167, 1.583, 20.12], [8.388, 0.594, 24.606], [1.386, 9.659, 23.078], [3.137, 1.742, 24.184], [10.162, 7.991, 20.476], [3.126, 4.414, 18.923], [8.386, 8.289, 24.552], [3.147, 8.004, 20.615], [4.886, 8.287, 24.549], [8.388, 3.036, 24.554], [4.886, 4.404, 23.081], [6.637, 5.524, 22.79], [8.387, 4.411, 23.084], [10.286, 1.264, 18.877], [0.814, 4.77, 16.756], [8.466, 8.66, 17.335], [1.388, 8.288, 24.55], [4.888, 9.658, 23.078], [4.844, 4.146, 20.863], [6.433, 8.176, 17.069], [1.388, 5.847, 24.608], [1.34, 1.634, 20.869], [6.631, 2.997, 22.603], [7.875, 1.787, 14.3], [8.007, 1.103, 10.371], [2.19, 7.151, 17.802], [5.088, 1.281, 16.023], [3.716, 9.707, 13.622], [10.459, 9.255, 18.822], [5.345, 6.286, 16.994], [8.433, 0.693, 16.828], [1.148, 3.338, 14.733], [4.782, 0.256, 19.346], [3.049, 1.419, 18.98], [10.486, 8.03, 16.922], [3.065, 9.314, 19.06], [6.668, 8.123, 20.424], [9.981, 3.987, 18.743], [6.33, 9.245, 15.246], [2.145, 10.239, 14.902], [6.628, 4.394, 14.208], [7.805, 3.526, 12.992], [7.17, 2.902, 16.528], [5.614, 0.625, 13.963]]}, "structure_after_r2SCAN": {"cell_angstrom": [10.5, 10.5, 30.0], "elements": "O O Si O Si Si Si O O O O Si O O O O O O O Si O Si O Si O Si Si O O Si O Si O O O O O Si O O Si O Si Si O O Si O O O O Si Si O O O Si O Si O O O O O O O O Si O Si Si O Hf O O Hf O Hf O O Hf O Hf O O O O O Hf Hf O O Hf O O O O Hf O O Hf O O O O O O O Hf Hf O O O O Hf O Hf O Hf Hf O O Hf Hf Hf O O Hf O O Hf O Hf O O O O Hf O Hf O O O O Y O O O O O O Sc Sc O Y O Y O O Sc O Sc O Y", "tags": "01110001101101101001010101101101101111000100010111111011000110001001110122111111122221211221121121211211112212212122222112221121222221112211212111111111111111111111", "positions_angstrom": [[1.367, 3.552, 9.418], [0.581, 4.702, 11.457], [7.912, 6.301, 10.813], [4.214, 3.954, 11.28], [2.68, 0.043, 7.623], [1.785, 3.06, 7.922], [7.221, 2.867, 6.307], [1.524, 1.519, 14.962], [9.03, 9.747, 11.366], [1.906, 1.447, 7.855], [7.848, 8.416, 13.285], [2.488, 8.559, 17.316], [5.672, 4.278, 9.01], [0.997, 8.544, 14.856], [6.837, 6.848, 15.237], [3.459, 10.0, 8.969], [2.615, 4.0, 13.616], [0.466, 3.497, 6.997], [2.461, 7.602, 8.949], [9.492, 4.054, 16.833], [6.526, 1.433, 5.906], [1.168, 7.722, 13.479], [8.234, 2.994, 7.659], [6.537, 7.981, 14.11], [9.153, 5.465, 6.929], [5.146, 2.242, 16.73], [7.571, 9.055, 11.772], [6.089, 9.77, 7.14], [6.652, 10.371, 11.919], [3.856, 8.297, 12.72], [8.081, 5.749, 9.248], [10.216, 8.653, 11.004], [1.938, 2.471, 11.676], [5.876, 3.805, 6.52], [4.251, 2.007, 12.958], [9.515, 7.223, 10.847], [8.625, 5.398, 12.109], [0.717, 3.172, 10.845], [10.291, 7.312, 8.242], [7.688, 7.738, 7.718], [4.943, 3.433, 7.831], [0.746, 8.662, 12.242], [8.811, 6.591, 8.05], [9.366, 3.856, 6.777], [3.839, 0.305, 6.476], [3.798, 8.46, 11.117], [5.399, 0.698, 6.872], [6.493, 5.391, 11.194], [5.416, 1.756, 18.262], [5.294, 7.65, 13.139], [7.122, 7.743, 10.964], [10.155, 5.187, 12.655], [5.711, 4.109, 10.651], [5.242, 8.067, 8.93], [9.798, 2.376, 10.828], [9.681, 6.525, 18.474], [3.756, 8.474, 9.501], [8.5, 3.417, 5.388], [6.584, 8.789, 8.307], [2.702, 7.278, 13.231], [9.864, 3.922, 13.652], [1.533, 9.385, 7.327], [3.312, 3.668, 7.62], [7.314, 9.8, 9.356], [9.311, 2.705, 15.992], [0.505, 9.265, 9.72], [5.182, 1.82, 8.062], [7.962, 1.845, 15.624], [6.728, 2.844, 11.126], [3.278, 3.137, 12.392], [1.046, 8.33, 8.506], [0.219, 6.399, 13.567], [7.949, 9.58, 22.793], [4.451, 0.515, 24.32], [6.278, 4.198, 18.729], [0.998, 0.155, 19.04], [1.409, 9.756, 16.936], [4.537, 5.191, 18.429], [8.117, 9.304, 20.431], [4.433, 1.552, 20.576], [9.584, 2.525, 20.159], [9.696, 5.447, 22.512], [0.945, 4.328, 22.797], [2.699, 0.192, 22.508], [2.697, 5.439, 22.502], [3.857, 8.757, 16.537], [9.699, 0.197, 22.5], [4.576, 3.775, 16.691], [0.912, 5.313, 18.743], [6.199, 6.915, 23.894], [0.947, 0.514, 24.321], [6.539, 6.714, 18.425], [6.249, 4.896, 15.787], [0.944, 2.956, 24.271], [4.147, 6.766, 19.654], [8.157, 4.98, 16.741], [4.444, 2.957, 24.275], [6.101, 2.704, 20.149], [2.697, 2.913, 22.315], [7.999, 3.984, 20.635], [8.144, 10.279, 18.417], [7.946, 5.767, 24.327], [4.382, 9.27, 20.724], [1.064, 6.741, 20.211], [0.955, 9.32, 20.672], [0.822, 4.091, 20.463], [9.698, 8.17, 22.314], [6.198, 8.168, 22.31], [7.952, 5.409, 19.028], [9.699, 6.917, 23.899], [4.448, 5.766, 24.316], [8.113, 6.69, 20.536], [9.699, 2.921, 22.313], [6.014, 9.514, 18.462], [2.699, 6.912, 23.89], [2.698, 8.165, 22.306], [9.7, 1.664, 23.895], [6.2, 0.196, 22.503], [6.199, 1.662, 23.898], [2.7, 2.774, 20.172], [7.716, 1.495, 19.882], [7.949, 0.514, 24.321], [0.948, 9.579, 22.792], [2.698, 1.662, 23.899], [9.719, 7.897, 20.198], [2.678, 4.327, 18.644], [7.948, 8.209, 24.267], [2.718, 7.914, 20.343], [4.447, 8.207, 24.264], [7.95, 2.956, 24.269], [4.448, 4.324, 22.796], [6.199, 5.443, 22.505], [7.948, 4.331, 22.799], [9.81, 1.149, 18.615], [0.458, 4.662, 16.557], [8.015, 8.573, 17.145], [0.95, 8.207, 24.265], [4.45, 9.578, 22.792], [4.418, 4.085, 20.571], [5.957, 8.124, 16.834], [0.95, 5.766, 24.322], [0.914, 1.582, 20.52], [6.193, 2.917, 22.318], [7.679, 1.75, 14.044], [7.982, 1.121, 10.3], [1.715, 7.152, 17.565], [4.474, 1.127, 15.802], [3.668, 9.711, 13.527], [9.986, 9.161, 18.581], [4.876, 6.243, 16.725], [7.959, 0.586, 16.586], [1.145, 3.369, 14.691], [4.355, 0.185, 19.122], [2.647, 1.336, 18.699], [10.087, 8.047, 16.649], [2.778, 9.21, 18.817], [6.217, 8.006, 20.155], [9.594, 3.896, 18.509], [6.104, 9.218, 15.081], [2.49, 10.43, 15.122], [6.468, 4.371, 13.994], [7.759, 3.579, 12.816], [6.668, 2.737, 16.176], [5.522, 0.609, 13.706]]}, "run_times": ["melt and quench of 2 cells with the learned potential PET-MAD, 64 runs (164 atoms): 2,066 to 5,312 s each on 4 vCPUs (AMD EPYC, Intel Xeon).", "r²SCAN relaxation, 128 runs (164 atoms): 88 to 698 s each on 16 vCPUs (AMD EPYC, Intel Xeon).", "HSE06 single point, 4 runs (164 atoms): 453 to 908 s each on 16 vCPUs (AMD EPYC, Intel Xeon)."]}